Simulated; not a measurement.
{"formula": "RuRhPt6", "space_group": "P4/mmm", "property": "electric field gradients and quadrupole couplings", "method": {"name": "r²SCAN", "program": "dft", "known_error": "These runs use the DFT code's usual PAW data, as the ground state did."}, "notes": ["The gradients are for atoms at rest. Vzz is the tensor's principal value of largest size. A coupling is the size of eQVzz/h, for the isotope's tabulated quadrupole moment Q (Stone, IAEA, INDC(NDS)-0833, 2021). A site's number counts its element's sites in the structure's order.", "Spin–orbit coupling is left out, which can move the gradients at and beside Pt. In our tests it moved some heavy elements' by next to nothing, and Bi's in Bi₂Se₃ by over half.", "The remaining notes are on the crystal's structure and ground state.", "The magnetic orders were compared without spin–orbit coupling, which is strong on Ru, and can change which is lowest.", "r²SCAN can give a metal moments that are too large, or that the real one lacks, and can choose the wrong order."], "caution": "Some of these results are doubtful; see the notes after them.", "structure": {"cell": {"a": 3.916, "c": 7.804}, "sites": [["Ru", "1a", 0, 0, 0], ["Rh", "1b", 0, 0, 0.5], ["Pt", "1c", 0.5, 0.5, 0], ["Pt", "1d", 0.5, 0.5, 0.5], ["Pt", "4i", 0, 0.5, 0.2482]], "relaxed_in": "r²SCAN", "starting_structure": "a calculated one from the Alexandria database"}, "values": {"sites": {"Ru": {"Vzz_1e21_V_per_m2": -1.08, "asymmetry": 0.91, "isotope": "101Ru", "quadrupole_coupling_size_MHz": 12.0, "highest_NQR_line_MHz": 3.23}, "Rh": {"Vzz_1e21_V_per_m2": 0.55, "asymmetry": 0.25}, "Pt1": {"Vzz_1e21_V_per_m2": -0.94, "asymmetry": 0.64, "Vzz_axis": "along c"}, "Pt2": {"Vzz_1e21_V_per_m2": -0.3, "asymmetry": 0.22, "Vzz_axis": "along c"}, "Pt3": {"Vzz_1e21_V_per_m2": -0.99, "asymmetry": 0.01, "Vzz_axis": "at right angles to c"}}}, "ground_state": {"method": "r²SCAN", "program": "dft", "energy_above_hull_meV_per_atom": 25, "magnetic_order": "antiferromagnetic"}, "notes_on_the_results": {"notes": ["At Pt1, a coarser mesh of k-points changes the gradient by 10%.", "At Pt2, a coarser mesh of k-points changes the gradient by 25%.", "At Pt3, a coarser mesh of k-points changes the gradient by 11%.", "By Löwdin's projections in the DFT code, Pt1's d orbitals hold 8.90 electrons, and dxy + dx²−y² − (dxz + dyz)/2 − dz² is +0.01, with z along the axis of Vzz; Pt2's d orbitals hold 8.91 electrons, and dxy + dx²−y² − (dxz + dyz)/2 − dz² is 0.00, with z along the axis of Vzz; Pt3's d orbitals hold 8.90 electrons, and dxy + dx²−y² − (dxz + dyz)/2 − dz² is 0.00, with z along the axis of Vzz. These counts move charge from anions to cations, so they compare only between sites with like neighbours, and to about 0.03 electron. A positive imbalance makes Vzz more positive, but uneven p orbitals, which aren't counted, often outweigh it.", "The gradient at Pt1, Pt2 and Pt3 is what is left of large parts that cancel.", "At Ru and Rh, a coarser mesh of k-points may change the gradient by up to a quarter, or by 0.04 × 10²¹ V/m² where it is small.", "We haven't compared a gradient at Pt1, Pt2 and Pt3 with measurement, so the known error doesn't cover it.", "The gradients are those of the magnetic state, whose order, uneven filling of the orbitals or slight distortion can give a site a gradient or an asymmetry that the structure's symmetry forbids. Where it makes a site's atoms differ, the largest is given. Vzz runs from −0.99 to −0.30 at Pt3. An NQR line leaves out the hyperfine field of that order, which would split it.", "Where the asymmetry is near 1, Vzz's sign and axis say little."]}, "run_times": {"this_property": ["r²SCAN single point with electric field gradients (16 atoms, 784 k-points, spin-polarised): 2.8 min on 16 vCPUs (Intel Xeon).", "r²SCAN single point with electric field gradients on a coarser k-mesh as a check (16 atoms, 400 k-points, spin-polarised): 66 s on 16 vCPUs (Intel Xeon).", "r²SCAN single point (16 atoms, 400 k-points, spin-polarised): 3.0 min on 16 vCPUs (Intel Xeon).", "Together these used 1.8 vCPU-hours."]}}